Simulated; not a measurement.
{"formula": "Rb2MoBr2F4", "space_group": "I4/mmm", "property": "refractive index and optical absorption", "method": {"name": "r²SCAN+U+rVV10 by independent particles, moved to HSE06's gap, without excitons, local fields, phonons or spin–orbit coupling", "program": "dft", "known_error": "We have no test on magnets, and in our tests on 54 other crystals with direct gaps over 1.2 eV, it missed the refractive index measured below the gap by 3% on average."}, "notes": ["In a magnet one shift for all transitions is crude, and those within an ion's own shell, which colour many such crystals, are missing.", "The onsets share the error of HSE06's gap. In our one test on a magnet of a 4d or 5d metal HSE06's gap was about 2 eV wider than the measured one, and in 44 magnetic insulators of 3d metals it missed by 0.7 eV on average.", "Coordinates of k are in the reciprocal axes of the conventional cell.", "The remaining notes are on the crystal's structure and ground state.", "r²SCAN+U+rVV10 can choose the wrong magnetic order, or give one to a crystal that really has none."], "caution": "The crystal's structure or ground state is in some doubt; see the notes after the results.", "structure": {"cell": {"a": 7.057, "c": 9.147}, "sites": [["Rb", "4d", 0, 0.5, 0.25], ["Mo", "2a", 0, 0, 0], ["Br", "4e", 0, 0, 0.2854], ["F", "8i", 0.2744, 0, 0]], "relaxed_in": "r²SCAN+U+rVV10 (U = 2.7 eV on Mo)", "starting_structure": "a calculated one, made by putting other elements into a structure from the Materials Project or the Crystallography Open Database and relaxing it with the learned potential PET-OMat"}, "values": {"refractive_index_at_long_wavelengths": 1.65, "electronic_permittivity": 2.74, "refractive_index_at_589_nm": 1.69, "refractive_index_at_589_nm_by_polarisation": {"across c": 1.62, "along c": 1.81}, "birefringence_at_long_wavelengths": 0.16, "birefringence_at_589_nm": 0.192, "abbe_number": null, "onset_of_direct_absorption_at_1_per_μm_eV": 4.05, "onset_above_band_gap_eV": 1.45, "onset_of_direct_absorption_at_10_per_μm_eV": 5.2, "direct_absorption_at_589_nm_per_μm": 0, "efficiency_of_an_ideal_solar_cell_0.5_μm_thick_by_direct_absorption_percent": 0.9}, "ground_state": {"method": "r²SCAN+U+rVV10", "program": "dft", "energy_above_hull_meV_per_atom": 0, "magnetic_order": "ferromagnetic", "kind_of_order_is_decided_in_this_method": false}, "notes_on_the_results": {"notes": ["Every transition is moved up by 0.34 eV, which makes the least direct gap 2.65 eV, as in HSE06. The band gap in HSE06 is 2.60 eV, and without phonons nothing is absorbed between the two.", "The transition across r²SCAN+U+rVV10's least direct gap, at a point near k = (0.75, 0, 0), is forbidden or nearly so: its Kane energy 2|p|²/m is under 0.01 eV. The first transition at that point whose mean Kane energy is 1 eV or more lies 2.55 eV higher.", "Direct absorption that is under 1 per μm, but can still matter in a thick piece, begins at the least direct gap of 2.65 eV.", "Some polarisation reaches 1 per μm at 4.04 eV, and each has done so by 4.72 eV. But they don't all reach it at once until 5.28 eV. By axis, it is first reached at 4.04 eV across c and 4.72 eV along c.", "Up to 10 eV, the mean ε₂, smoothed by 0.1 eV, has 7 peaks, of which the lowest in energy and the most prominent are 3.3 at 5.4 eV, 2.9 at 5.8 eV, 2.9 at 6.2 eV and 1.6 at 7.3 eV.", "The mean index rises by 0.0276 from 656 to 486 nm, for an Abbe number of 24.9, which doesn't count, since the crystal absorbs at or near those wavelengths.", "Sunlight (AM1.5G) offers 5.1 mA/cm² above the band gap of 2.60 eV, of which a film 500 nm thick on a mirror, with no reflection at its front, absorbs 0.4 by direct transitions. With only the radiative loss of a perfect absorber with that gap, a film's efficiency would be 0.9%.", "The remaining notes are on the crystal's structure and ground state.", "The magnetic order is undecided, since the lowest states are too close to rank with confidence.", "The gap depends on the order: in r²SCAN+U+rVV10 and on the same k-points, another state, with opposed spins and no net moment, has a gap that is 0.07 eV wider.", "The gap in r²SCAN+U+rVV10 may be too narrow, but a U on Mo or W can also open a gap in a crystal that is really a metal."]}, "run_times": {"this_property": ["HSE06 single point with band energies, 2 runs (9 atoms, 3×3×3 k-mesh, bands at 7 k-points, spin-polarised): 17 to 20 s each on 16 vCPUs (Intel Xeon).", "PBEsol+U single point, 2 runs (9 atoms, 16 k-points, spin-polarised): 6 to 7 s each on 4 vCPUs (Intel Xeon).", "PBEsol+U search for the lowest filling of the orbitals (9 atoms, 16 k-points, spin-polarised, light settings): 14 s on 4 vCPUs (Intel Xeon).", "r²SCAN+U+rVV10 single point with independent-particle optics (9 atoms, 6×6×6 k-mesh, 85 bands, k·p interpolation between the k-points, spin-polarised): 67 s on 4 vCPUs (Intel Xeon).", "r²SCAN+U+rVV10 single point with independent-particle optics (9 atoms, 6×6×6 k-mesh, 1 k-point for the optics, 22 empty bands, spin-polarised): 50 s on 4 vCPUs (Intel Xeon).", "Together these used 19 vCPU-minutes."]}}